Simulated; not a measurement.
{"formula": "La6Ge2BiSe3", "space_group": "C2/m", "property": "relaxed structure and formation energy", "method": {"name": "r²SCAN+rVV10", "program": "dft"}, "notes": ["A learned potential took the relaxation's first steps, and DFT finished it. No distortion of lower symmetry was looked for, except any that an order of spins or orbitals brings, so the crystal may be unstable against one.", "The values with spin–orbit coupling rest on a further run, with no atom moved. All the others leave it out.", "The hull is built from a list of measured and predicted phases of these elements, in the same method. Most of those were relaxed by a learned potential and then loosely by DFT, which in a few left the potential's cell as it was.", "Without spin–orbit coupling, which lowers free atoms of Tl, Pb, Bi and Po, the cohesive energy is too high.", "The states at the Fermi level are averaged over about 0.1 eV.", "A label such as La1 counts that element's sites, in the structure's order.", "The formation energy is relative to double hcp La, diamond Ge, rhombohedral Bi and trigonal Se.", "Our list of phases has no other structure of this formula, so none was compared."], "structure": {"cell": {"a": 19.212, "b": 4.429, "c": 8.84, "beta": 102.52}, "sites": [["La", "4i", 0.1697, 0, 0.5782], ["La", "4i", 0.1712, 0, 0.0965], ["La", "4i", 0.4955, 0, 0.7379], ["Ge", "4i", 0.3332, 0, 0.666], ["Bi", "2a", 0, 0, 0], ["Se", "2c", 0, 0, 0.5], ["Se", "4i", 0.3355, 0, 0.1664]], "relaxed_in": "r²SCAN+rVV10", "before_relaxation": {"source": "a calculated one from the Alexandria database", "space_group": "C2/m", "cell": {"a": 19.27, "b": 4.444, "c": 8.874, "beta": 102.47}, "sites": [["La", "4i", 0.1696, 0, 0.5785], ["La", "4i", 0.1715, 0, 0.0962], ["La", "4i", 0.4958, 0, 0.7371], ["Ge", "4i", 0.3331, 0, 0.6659], ["Bi", "2a", 0, 0, 0], ["Se", "2c", 0, 0, 0.5], ["Se", "4i", 0.3354, 0, 0.1665]]}}, "values": {"formation_energy_eV_per_atom": -1.715, "energy_above_hull_meV_per_atom": 29, "cohesive_energy_eV_per_atom": 5.39, "band_gap_eV": 0.0, "states_at_fermi_level_per_eV_per_atom": 0.23, "unenhanced_sommerfeld_coefficient_mJ_per_K2_per_mol_of_atoms": 0.54, "density_g_per_cm3": 6.44, "volume_Å3_per_atom": 30.6, "magnetic_order": "none", "formation_energy_with_spin_orbit_eV_per_atom": -1.714, "band_gap_with_spin_orbit_eV": 0.0, "states_at_fermi_level_with_spin_orbit_per_eV_per_atom": 0.23, "dimensions_of_bonding": 3, "is_polar": false, "nearest_neighbours_Å": {"La–Ge": 3.04, "La–Se": 3.07, "La–Bi": 3.19}, "neighbours": {"La1": "3 Ge (1 at 3.07 and 2 at 3.08 Å) and 3 Se at 3.18 Å", "La2": "2 Ge at 3.06 Å, 3 Se (1 at 3.08 and 2 at 3.19 Å) and 1 Bi at 3.21 Å", "La3": "1 Ge at 3.04 Å, 3 Se (2 at 3.07 and 1 at 3.17 Å) and 2 Bi at 3.19 Å", "Ge": "6 La at 3.04 to 3.08 Å [octahedron]", "Bi": "6 La (4 at 3.19 and 2 at 3.21 Å) [octahedron, angles 87 to 93°]", "Se1": "6 La (4 at 3.07 and 2 at 3.18 Å) [SeLa₆ octahedron]", "Se2": "6 La at 3.08 to 3.19 Å [SeLa₆ octahedron, angles 87 to 94°]"}, "lowest_mixture_of_other_formulas": [{"formula": "La3GeSe2", "space_group": "Immm", "share_of_atoms": 0.75, "formation_energy_eV_per_atom": -1.928, "structure_is_from": "OQMD"}, {"formula": "LaBi", "space_group": "Fm-3m", "share_of_atoms": 0.167, "formation_energy_eV_per_atom": -1.305, "structure_is_from": "the Materials Project"}, {"formula": "LaGe", "space_group": "Cmcm", "share_of_atoms": 0.083, "formation_energy_eV_per_atom": -0.961, "structure_is_from": "the Materials Project"}], "energy_above_that_mixture_meV_per_atom": 29}, "notes_on_the_results": {"notes": ["Through its 3 Se, each La shares edges with 3 La, and corners with 9 La (La–Se–La 87 to 180°). That count leaves out Ge and Bi.", "No lower state came from starting with parallel spins."], "on_the_method": {"known_error": "On compounds with a large volume per atom in our tests, it missed measured formation enthalpies by 0.06 eV per atom and volumes by 1.7% on average. Its competing phases and elements may have used any of our builds. Put on one zero, their energies agreed within 0.13 meV per atom in nine of ten, but about one magnetic run in fifty ended in another state."}}, "run_times": {"relaxation_and_ground_state": ["The learned potential PET-MAD, first guess at the structure, which DFT may not use (12 atoms): 12 s on 4 vCPUs (AMD EPYC).", "r²SCAN+rVV10 single point (12 atoms, 24 k-points, spin-polarised): 23 s on 4 vCPUs (AMD EPYC).", "r²SCAN+rVV10 single point, 4 runs (12 atoms): from 10 s (96 k-points, light settings) to 18 s (270 k-points) on 16 vCPUs (AMD EPYC), summing to 59 s.", "r²SCAN+rVV10 relaxation (12 atoms, 120 k-points, 5 steps): 20 s on 16 vCPUs (AMD EPYC).", "r²SCAN+rVV10 single point with band energies (12 atoms, 144 k-points, bands at 204 k-points): 29 s on 16 vCPUs (AMD EPYC).", "r²SCAN+rVV10 single point with density of states (12 atoms, 64 k-points, 512-point k-mesh for the density of states): 17 s on 16 vCPUs (AMD EPYC).", "r²SCAN+rVV10+SOC single point with density of states (12 atoms, 64 k-points, 512-point k-mesh for the density of states): 85 s on 16 vCPUs (AMD EPYC).", "Together these used 58 vCPU-minutes."]}}